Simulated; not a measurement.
{"formula": "V4ZnAl", "space_group": "P4/mmm", "property": "relaxed structure and formation energy", "method": {"name": "r²SCAN", "program": "dft", "known_error": "On magnetic metals in our tests, it missed measured formation enthalpies by 0.08 eV per atom and volumes by 2% on average. Its competing phases and elements may have used any of our builds. Put on one zero, their energies agreed within 0.13 meV per atom in nine of ten, but about one magnetic run in fifty ended in another state."}, "notes": ["A learned potential took the relaxation's first steps, and DFT finished it. No distortion of lower symmetry was looked for, except any that an order of spins or orbitals brings, so the crystal may be unstable against one.", "The hull is built from a list of measured and predicted phases of these elements, in the same method. Most of those were relaxed by a learned potential and then loosely by DFT, which in a few left the potential's cell as it was.", "In our tests the cohesive energies of 22 transition metals missed by 0.4 eV per atom on average, and a compound carries its elements' errors in proportion.", "The states at the Fermi level are averaged over about 0.1 eV.", "A label such as V1 counts that element's sites, in the structure's order.", "The formation energy is relative to bcc V, hcp Zn and fcc Al.", "Our list of phases has no other structure of this formula, so none was compared.", "r²SCAN can give a metal moments that are too large, or that the real one lacks, and can choose the wrong order."], "values": {"formation_energy_eV_per_atom": -0.092, "energy_above_hull_meV_per_atom": 124, "cohesive_energy_eV_per_atom": 4.05, "band_gap_eV": 0.0, "states_at_fermi_level_per_eV_per_atom": 0.54, "unenhanced_sommerfeld_coefficient_mJ_per_K2_per_mol_of_atoms": 1.27, "density_g_per_cm3": 5.86, "volume_Å3_per_atom": 13.98, "magnetic_order": "antiferromagnetic", "kind_of_order_is_decided_in_this_method": true, "net_moment_μB_per_formula_unit": 0.0, "dimensions_of_bonding": 3, "is_polar": false, "nearest_neighbours_Å": {"V–V": 2.56, "V–Zn": 2.64, "V–Al": 2.7}, "neighbours": {"V1": "9 V (4 at 2.56, 4 at 3.10 and 1 at 3.16 Å), 4 Al at 2.70 Å and 1 Zn at 2.79 Å", "V2": "9 V (4 at 2.56, 1 at 2.95 and 4 at 3.10 Å), 4 Zn at 2.64 Å and 1 Al at 2.90 Å", "Zn": "10 V (8 at 2.64 and 2 at 2.79 Å) and 4 Zn at 3.10 Å", "Al": "10 V (8 at 2.70 and 2 at 2.90 Å) and 4 Al at 3.10 Å"}, "lowest_mixture_of_other_formulas": [{"formula": "V3Al", "space_group": "Fm-3m", "share_of_atoms": 0.667, "formation_energy_eV_per_atom": -0.278, "structure_is_from": "our own calculations"}, {"formula": "VZn2", "space_group": "I4/mmm", "share_of_atoms": 0.167, "formation_energy_eV_per_atom": -0.12, "structure_is_from": "Alexandria"}, {"formula": "V2Zn", "space_group": "Fmmm", "share_of_atoms": 0.167, "formation_energy_eV_per_atom": -0.064, "structure_is_from": "Alexandria"}], "energy_above_that_mixture_meV_per_atom": 124}, "structure": {"cell": {"a": 3.097, "c": 8.744}, "sites": [["V", "2g", 0, 0, 0.3193], ["V", "2h", 0.5, 0.5, 0.1688], ["Zn", "1a", 0, 0, 0], ["Al", "1d", 0.5, 0.5, 0.5]], "relaxed_in": "r²SCAN", "before_relaxation": {"source": "a calculated one from the Alexandria database", "space_group": "P4/mmm", "cell": {"a": 3.12, "c": 8.68}, "sites": [["V", "2g", 0, 0, 0.3182], ["V", "2h", 0.5, 0.5, 0.1801], ["Zn", "1a", 0, 0, 0], ["Al", "1d", 0.5, 0.5, 0.5]]}}, "run_times": {"relaxation_and_ground_state": ["The learned potential PET-OMat, first guess at the structure, which DFT may not use (6 atoms): 7 s on 4 vCPUs (Intel Xeon).", "r²SCAN single point, 29 runs: from 6 s (6 atoms, 384 k-points, light settings) to 38 s (12 atoms, 192 k-points, spin-polarised, light settings) on 4 vCPUs (AMD EPYC), summing to 8.5 min.", "r²SCAN single point, 6 runs (12 atoms, spin-polarised): from 8 s (192 k-points, light settings) to 17 s (512 k-points) on 16 vCPUs (AMD EPYC), summing to 69 s.", "r²SCAN relaxation, 5 runs (spin-polarised): from 10 s (6 atoms, 432 k-points, 7 steps) to 20 s (12 atoms, 288 k-points, 9 steps) on 16 vCPUs (AMD EPYC), summing to 70 s.", "r²SCAN relaxation (6 atoms, 432 k-points, 6 steps): 15 s on 4 vCPUs (AMD EPYC).", "r²SCAN single point (6 atoms, 384 k-points, spin-polarised, light settings): 60 s on 4 vCPUs (AMD EPYC).", "r²SCAN single point with band energies (12 atoms, 484 k-points, bands at 162 k-points, spin-polarised): 22 s on 16 vCPUs (AMD EPYC).", "Together these used 82 vCPU-minutes."]}}